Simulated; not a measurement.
{"fragment": "H", "formula": "H", "covered_by": "H*, 9 in the cell, or 6.1 a nm²", "face": "CoSi₂(111)", "about": "Part of a network of reactions for the thermal atomic layer deposition of CoSi2 on itself. The slab was cut from the crystal at rev-vdW-DF2's lattice (a = 5.349 Å), and is 10.7 Å thick, with its lowest 50% of atoms held and Si outermost. In rev-vdW-DF2 it had the lowest surface energy of 18 endings of 9 low-index faces that aren't polar, each in its smallest cell, at chemical potentials midway between those of the film's equilibria with its two neighbouring solids. In rev-vdW-DF2's tests of this slab with Cl, CO and an adatom, a finer k-mesh than the energies' moved an energy of adsorption by up to 0.02 eV (1.6%), a wider cell (where the site was the same) by 0.01 eV (1.2%), and more held layers by 0.09 eV (7.5%), where the percentages are of those energies' mean size.", "method": "Plane-wave PAW DFT in our DFT code. rev-vdW-DF2 made the structures and vibrations, from starts that learned potentials proposed, and r²SCAN+rVV10, optB88-vdW and RPBE are single points on those structures. optB88-vdW is close kin to rev-vdW-DF2, so their agreement shows little. RPBE has no dispersion, so it binds large fragments too weakly, to the slab and to each other. A star marks what is adsorbed. Energies are electronic, with no zero-point energy unless they say so. PET-MAD ran with D3 dispersion. The slab is Co48Si96, with its lowest 72 atoms held, in a cell of 1.49 nm² by 25 Å, with a dipole correction. Its k-mesh is 2×2 shifted for structures and 3×3 shifted for energies, which are extrapolated from a Gaussian smearing of 0.2 eV. Each energy had a search for lower electronic states. rev-vdW-DF2's also tested for a magnet, and the other methods have spin only where it found one. In a bond or a structure the slab's atoms are marked (s) and the layer's (l), and z is from the slab's highest atom under the layer alone. Atoms count as bonded within 1.22 times the sum of their covalent radii plus 0.1 Å, and hollows of different stacking aren't told apart. Wavenumbers are with the slab held still, so by the reduced mass the stretch of a bond to one of its atoms is too low, by up to about half where that atom is much the lighter. The layer is held still too, so the stretch of a heavy atom's bond to one of its light atoms can be several times too low. The layer's copies are spectators, and whatever the equation names is added to them. Every structure has that same count, which stay whole on the slab but are arranged anew, and its energy is taken against the layer alone, as its own search arranged it, which needn't be the lowest way. What is added can squeeze the spectators into the rest of a small cell, which can cost more than on a wide face at this coverage. Only a metal atom that is added, bare or in a complex, may bond to spectators, and not if one of its ligands is their like. Any other bond to one counts as another species, and so as another step. Whether such a layer would form, or last at a process's temperature, isn't tested here.", "the_layer_alone_in_rev-vdW-DF2": {"copies_by_their_bonds": {"H to 1 Co and 1 Si": 9}}, "known_errors": ["Against 9 binding energies of H, O and small molecules on Ru, Rh and Ir, derived from measurements, the mean absolute error was 0.33 eV (29% of the mean size) in rev-vdW-DF2, 0.49 (43%) in r²SCAN+rVV10, 0.33 (29%) in optB88-vdW and 0.29 (25%) in RPBE. In rev-vdW-DF2, all of them were too strong. RPBE's error is mostly that of NH₃ and two alkanes, which it binds too weakly or not at all. In rev-vdW-DF2, 7 differences between them of over 0.2 eV (0.61 on average) were 25% off, and 100% had the right sign. So rev-vdW-DF2 missed our pass mark (0.2 eV and 25%, with differences under 50% off and 85% right in sign). Trends between faces are barely tested. No measured case had a halogen, a precursor or a large ligand, or was on Mo or a compound.", "That check is of clean faces. Among spectators only two values were checked, water's binding among O on Ru and CO's barrier to burning among O on Rh (with 0.44 of a layer, against the measured 0.5), and the mean absolute error was 0.18 eV (20% of the mean size) in rev-vdW-DF2, 0.33 (37%) in r²SCAN+rVV10, 0.18 (21%) in optB88-vdW and 0.27 (30%) in RPBE. These are too few for a pass.", "A lower arrangement may exist. A fragment that is no step's reactant has seldom had such a start.", "Of 161 random states and tops on covered faces, a search twice as long from another seed found one lower by over 0.1 eV for 29 (18%), by 1.12 eV at most, and only a higher one for 25. It found one for 1 of the 2 that had none.", "In 14 random cases with no spin in the narrower cells, VASP's r²SCAN+rVV10 gave the saddles' heights over their two ends within 0.008 eV of this program's on average (1.0% of their mean size), and 0.04 eV at worst."], "search": "The learned potential PET-MAD relaxed 68 starts, and then 32 changes to the lowest. Another learned potential relaxed the lowest again. DFT relaxed 4 of the proposed structures.", "reaction": "0.5 H2(g) → H*", "its_energy_eV": {"covered": {"rev-vdW-DF2": -0.27, "r²SCAN+rVV10": -0.32, "optB88-vdW": -0.29, "RPBE": -0.17, "range": "0.15 eV, 57% of their mean size (0.05 eV without RPBE)", "signs": "agree"}, "clean": {"rev-vdW-DF2": -0.35, "r²SCAN+rVV10": -0.5, "optB88-vdW": -0.31, "RPBE": -0.27}}, "rise_from_the_clean_face_eV": {"rev-vdW-DF2": 0.09, "r²SCAN+rVV10": 0.18, "optB88-vdW": 0.01, "RPBE": 0.1, "range": "0.17 eV, of values near zero (0.17 eV without RPBE)", "signs": "too near zero to tell"}, "in_rev-vdW-DF2": {"bonded": "H to 1 Si", "bonded_on_the_clean_face": "H to 1 Co and 1 Si", "bonds_to_the_slab_Å": {"H1–Si(s)": [1.51]}, "bader_charge_e": -0.63, "work_function_eV": {"the_layer_alone": 4.53, "with_it": 4.6}, "wavenumbers_cm-1": "592 592 2013", "to_the_nearest_spectators_Å": ["H1–H(l) 2.74", "H1–H(l) 2.74", "H1–H(l) 2.75"], "structure_Å": "H1 0.00 0.00 1.64; Si(s) 0.00 0.00 0.14; H(l) 2.55 -0.63 0.86; H(l) -0.73 2.52 0.86; H(l) -1.82 -1.90 0.86"}, "notes": ["Some of the clean face's values are from a cell of another width."], "run_times": ["a search for a fragment's layers with the learned potential PET-MAD (179 atoms): 4,039 s on 16 vCPUs (Intel Xeon).", "anneals by molecular dynamics, and relaxations with a learned potential, and not DFT (153 atoms): 108 s on one shared H100.", "relaxations with a learned potential, and not DFT, 2 runs (153 to 154 atoms): 1 s each on one shared H100.", "rev-vdW-DF2 relaxation of a slab in our DFT code, 8 runs (153 to 154 atoms): 73 to 354 s each on 16 vCPUs (AMD EPYC, Intel Xeon).", "rev-vdW-DF2 single point on a slab in our DFT code, with a search for lower electronic states, 3 runs (153 to 154 atoms): 129 to 1,246 s each on 16 vCPUs (Intel Xeon).", "a search for a fragment's poses with the learned potential PET-MAD (145 atoms): 85 s on 16 vCPUs (AMD EPYC).", "a search for a fragment's poses among spectators with the learned potential PET-MAD (154 atoms): 328 s on 16 vCPUs (Intel Xeon).", "r²SCAN+rVV10 single point on a slab in our DFT code, with a search for lower electronic states, 2 runs (153 to 154 atoms): 230 to 293 s each on 16 vCPUs (AMD EPYC).", "optB88-vdW single point on a slab in our DFT code, with a search for lower electronic states, 2 runs (153 to 154 atoms): 68 to 124 s each on 16 vCPUs (AMD EPYC, Intel Xeon).", "RPBE single point on a slab in our DFT code, with a search for lower electronic states, 2 runs (153 to 154 atoms): 54 to 85 s each on 16 vCPUs (AMD EPYC, Intel Xeon).", "rev-vdW-DF2 force constants of an adsorbate by finite differences in our DFT code (154 atoms): 154 s on 16 vCPUs (AMD EPYC)."]}